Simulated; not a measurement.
{"formula": "BaLaPd4Sn2", "space_group": "P-6m2", "property": "surface energy and work function", "of": {"face": "(0 0 0 1)", "termination": "half a plane of Ba, with Pd at 2.25 Å beneath it as cut"}, "method": {"name": "r²SCAN on a slab", "program": "dft", "known_error": "In our r²SCAN tests, work functions were 0.2 eV too low on average and up to 0.7 (37 faces of 16 crystals), and five elements' mean surface energies within 21% of measurement; compounds' are untested."}, "notes": ["The surface stress is rough: in our test on one face of a metal, it went from 0.8 to 1.9 N/m with the mesh and the thickness.", "The cut leaves half of one plane on each side, and a face that ends in a whole plane can have very different values.", "The cut breaks 21.5 Ba–Pd (3.35 to 3.50 Å) and 16.1 Ba–Sn (3.84 Å) bonds per nm², for the two new faces together.", "The slab is bare and stoichiometric. A learned potential (PET-OMat) chose its cut and starting positions, from which r²SCAN relaxed it. A reconstruction may have been missed, and no other thickness was tried.", "The values leave out spin–orbit coupling."], "structure": {"cell": {"a": 4.636, "c": 10.417}, "sites": [["Ba", "1a", 0, 0, 0], ["La", "1d", "1/3", "2/3", 0.5], ["Pd", "2g", 0, 0, 0.3218], ["Pd", "2h", "1/3", "2/3", 0.216], ["Sn", "2i", "2/3", "1/3", 0.2648]], "relaxed_in": "r²SCAN", "starting_structure": "a calculated one from the Open Quantum Materials Database", "slab": {"atoms": 32, "thickness_A": 20.8, "surface_cell": {"a": 4.64, "b": 8.03, "gamma": 90.0}}}, "values": {"surface_energy_J_per_m2": 0.75, "work_function_eV": 1.53, "tensile_surface_stress_averaged_over_directions_N_per_m": 0.3, "outer_atoms_move_out_from_slab_middle_A": {"Ba": -0.47}}, "ground_state": {"method": "r²SCAN", "program": "dft", "energy_above_hull_meV_per_atom": 38, "magnetic_order": "none"}, "notes_on_the_results": {"notes": ["Another cut of this face gives 0.81 J/m², as the mean of its two sides."]}, "run_times": {"this_property": ["The learned potential PET-OMat, first guess at the structure, which DFT may not use (8 atoms): 15 s on 4 vCPUs (AMD EPYC).", "The learned potential PET-OMat, screening and relaxations of candidate slabs, 3 runs (at most 112 atoms): from 49 s (1 face) to 4.0 min (12 faces) on 16 vCPUs (AMD EPYC), summing to 5.9 min.", "r²SCAN relaxation in a fixed cell, 6 runs (cell with vacuum): from 17 s (16 atoms, 64 k-points, 5 steps) to 4.1 min (48 atoms, 16 k-points, 5 steps) on 16 vCPUs, summing to 9.0 min.", "r²SCAN single point, 8 runs: from 14 s (16 atoms, 144 k-points, cell with vacuum) to 90 s (48 atoms, 36 k-points, cell with vacuum) on 16 vCPUs (AMD EPYC), summing to 6.8 min.", "r²SCAN single point, 3 runs (8 atoms): from 48 s (1,008 k-points) to 4.9 min (1,080 k-points) on 4 vCPUs (Intel Xeon), summing to 9.4 min.", "Together these used 6.4 vCPU-hours.", "These runs were for 6 cuts of its faces together."]}}